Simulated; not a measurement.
{"formula": "TiAu6Al2", "space_group": "Fmmm", "property": "electric field gradients and quadrupole couplings", "method": {"name": "r²SCAN", "program": "dft", "known_error": "These runs use's own PAW data, which differ from the ground state's."}, "notes": ["The gradients are for atoms at rest. Vzz is the tensor's principal value of largest size. A coupling is the size of eQVzz/h, for the isotope's tabulated quadrupole moment Q (Stone, IAEA, INDC(NDS)-0833, 2021). A site's number counts its element's sites in the structure's order.", "Spin–orbit coupling is left out, which can move the gradients at and beside Au. In our tests it moved some heavy elements' by next to nothing, and Bi's in Bi₂Se₃ by over half."], "caution": "Some of these results are doubtful; see the notes after them.", "structure": {"cell": {"a": 4.76, "b": 8.613, "c": 14.506}, "sites": [["Ti", "4a", 0, 0, 0], ["Au", "8h", 0, 0.3364, 0], ["Au", "16m", 0, 0.1586, 0.1686], ["Al", "8i", 0, 0, 0.3383]], "relaxed_in": "r²SCAN", "starting_structure": "a guess, made by putting other elements into another crystal's structure, and relaxing or resizing it with learned potentials"}, "values": {"sites": {"Ti": {"Vzz_1e21_V_per_m2": -2.02, "asymmetry": 0.24, "isotope": "49Ti", "quadrupole_coupling_size_MHz": 12.1, "highest_NQR_line_MHz": 2.57}, "Au1": {"Vzz_1e21_V_per_m2": -14.5, "asymmetry": 0.73, "Vzz_axis": "along b (along its bonds to Au and Ti)", "isotope": "197Au", "quadrupole_coupling_size_MHz": 192, "highest_NQR_line_MHz": 105}, "Au2": {"Vzz_1e21_V_per_m2": -16.6, "asymmetry": 0.02, "Vzz_axis": "at 18° to its shortest bond (to Au)", "isotope": "197Au", "quadrupole_coupling_size_MHz": 219, "highest_NQR_line_MHz": 110}, "Al": {"Vzz_1e21_V_per_m2": 0.62, "asymmetry": 0.68, "isotope": "27Al", "quadrupole_coupling_size_MHz": 2.19, "highest_NQR_line_MHz": 0.612}}}, "ground_state": {"method": "r²SCAN", "program": "dft", "energy_above_hull_meV_per_atom": 8, "magnetic_order": "none"}, "notes_on_the_results": {"notes": ["By Löwdin's projections in the DFT code, Au1's d orbitals hold 9.61 electrons, and dxy + dx²−y² − (dxz + dyz)/2 − dz² is +0.04, with z along the axis of Vzz; Au2's d orbitals hold 9.64 electrons, and dxy + dx²−y² − (dxz + dyz)/2 − dz² is +0.02, with z along the axis of Vzz. These counts move charge from anions to cations, so they compare only between sites with like neighbours, and to about 0.03 electron. A positive imbalance makes Vzz more positive, but uneven p orbitals, which aren't counted, often outweigh it.", "The gradient at Au1 and Au2 is less sure than the known error says. Those of linear gold(I) were 11 to 38% too small, and those of square-planar gold(III) up to 1.9 mm/s off, most of all where the measured one is near zero.", "At Ti and Al, a coarser mesh of k-points may change the gradient by up to a quarter, or by 0.04 × 10²¹ V/m² where it is small."]}, "run_times": {"this_property": ["r²SCAN single point with electric field gradients (9 atoms, 2,592 k-points): 4.4 min on 4 vCPUs (Intel Xeon).", "r²SCAN single point with electric field gradients on a coarser k-mesh as a check (9 atoms, 1,500 k-points): 2.1 min on 4 vCPUs (Intel Xeon).", "r²SCAN single point (9 atoms, 648 k-points): 30 s on 4 vCPUs (AMD EPYC).", "Together these used 28 vCPU-minutes."]}}